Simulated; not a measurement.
{"formula": "Ba2MgAg2", "space_group": "P4/mbm", "property": "Bader charges", "method": {"name": "r²SCAN, with Bader's analysis of the density", "program": "our DFT code", "known_error": "In our tests on over 100 crystals, our DFT code's and VASP's mean charges of an element differed by 0.01 e in the median, and by about 0.3 e at most, in perchlorates, where our DFT code's match a calculation with all the electrons."}, "notes": ["A Bader charge is not an oxidation state: in a salt it's usually smaller, and in an alloy it also counts how the atoms share the space.", "Our own script averages the atoms' charges, and gives any maximum of the density on a bond between two like atoms of a non-metal or metalloid to those atoms.", "Electrons between the atoms, as in an electride, count as an atom's unless the density has a maximum there."], "values": {"mean_charges_e": {"Ba": 1.12, "Mg": 0.1, "Ag": -1.17}, "mean_basin_volumes_Å3": {"Ba": 31.2, "Mg": 31.5, "Ag": 37.3}}, "structure": {"cell": {"a": 8.533, "c": 4.627}, "sites": [["Ba", "4g", 0.1791, 0.6791, 0], ["Mg", "2b", 0, 0, 0.5], ["Ag", "4h", 0.3807, 0.8807, 0.5]], "relaxed_in": "r²SCAN", "starting_structure": "a calculated one from the Alexandria database"}, "ground_state": {"method": "r²SCAN", "program": "our DFT code", "energy_above_hull_meV_per_atom": 40, "magnetic_order": "none"}, "notes_on_the_results": {"notes": ["The remaining notes are on the crystal's structure and ground state.", "Another structure of this formula, one from Alexandria in space group C2/m, lies 20 meV per atom below the crystal."]}, "run_times": {"this_property": ["Our DFT code, r²SCAN single point with Bader charges (10 atoms, 252 k-points): 27 s on 4 vCPUs (AMD EPYC)."]}}